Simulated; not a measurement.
{"material": "amorphous Sb₅₅In₁₃Se₃₂", "family": "infrared chalcogenide glasses", "design": {"base": "Sb", "second": "Se", "second_percent": 32, "third": "In", "third_percent": 13, "fourth": null, "fourth_percent": 0}, "nominal_atomic_percent": {"In": 13.0, "Sb": 55.0, "Se": 32.0}, "method": "One cell of this glass, which learned potentials quenched from the melt and DFT then relaxed. One cell's values scatter about the glass's. The melts were cooled under a load, which was chosen to bring six trial glasses near their measured densities. So fast a quench leaves more disorder than a real glass has, and the composition may really crystallise or unmix. The cells were relaxed in r²SCAN+rVV10 at one k-point, without spin, first by VASP and then more tightly by our DFT code, which moved this cell's atoms by up to 0.13 Å. The density, the neighbours, the spectrum and HSE06's levels are our DFT code's, of the cells as it left them. The moduli, the formation energy and any dielectric constant are VASP's, of the cells as VASP had left them. A cell counts as relaxed if no force is over 0.15 eV/Å. A learned potential proposes how the ions follow a strain or a field, and directions in which it slides are pinned. That can leave one cell's modulus a fifth too high. The moduli are Voigt's averages, an upper bound. Neighbours are counted within 0.4 Å of the sum of their covalent radii but not across four-membered rings, and their means are over the atoms. The mean bond length averages each kind of bond's median. The formation energy is from the elements' crystals and molecules, whose runs had their own cutoff and k-meshes, with no correction. The electrons' responses are plain r²SCAN's. The spectrum is our DFT code's, of independent electrons on a 2×2×2 mesh, with the empty bands raised by HSE06's shift. Tauc's line is fitted where α is 100,000 to 400,000 per cm. The index is at 1550 nm, from that spectrum alone. The index leaves out the defects' absorption, below the Tauc gap or under 0.25 eV in r²SCAN. A nearly gapless cell's index can be a fifth from the others'. In plain r²SCAN this cell's gap is 0.33 eV at Γ, but 0.08 eV on the spectrum's mesh, so a gap at Γ overstates its band gap.", "check_against_measurements": {"summary": "Against measurements on chalcogenide films and glasses, this method's mean error, and its root-mean-square error in a change, were: density 3% low and 4% (32 cases, and 1 with no value); Young's modulus 14% low and 20% (32 cases); index 7% high and 11% (18 cases); dielectric constant κ 4% high and 24% (8 cases, and 2 with no value); Tauc gap 22% low and 29% (27 cases). Over amorphous materials of all sorts, they were 1% high and 2% for 50 bond lengths, and 1% high and 13% for 53 coordination numbers. Between like materials the Tauc gap did no better than predicting no change. There were too few cases to judge dielectric constant κ. No formation energy or thermal conductivity was compared. The check didn't have our DFT code's relaxation, spectra and levels, so the errors with those are untested.", "properties": {"density": {"bar": "met", "least_change_taken_as_resolved": "10%"}, "Young's modulus": {"bar": "missed, with an error in a change of 20%, against a bar of 13% and 44% for predicting no change", "least_change_taken_as_resolved": "22%"}, "refractive index": {"bar": "missed, with an error in a change of 11%, against a bar of 3.5% and 22% for predicting no change", "least_change_taken_as_resolved": "13%"}, "mean bond length": {"bar": "missed, with an error in a change of 2.7% among films, against a bar of 2% and 22% for predicting no change", "least_change_taken_as_resolved": "4%"}, "mean coordination number": {"bar": "missed, with an error in a change of 13% (15% among films), against a bar of 10% and 69% for predicting no change", "least_change_taken_as_resolved": "17%"}}, "failed": {"Tauc gap, between like materials": "an error in a change of 29%, against a bar of 9% and 24% for predicting no change"}}, "atoms_in_the_cell": {"In": 13, "Sb": 55, "Se": 32}, "density_g_per_cm3": 5.85, "youngs_modulus_gpa": null, "mean_coordination": 3.0, "mean_bond_length_angstrom": 2.792, "formation_energy_ev_per_atom": -0.119, "refractive_index": 5.023, "tauc_gap_ev": 0.403, "bulk_modulus_gpa": null, "shear_modulus_gpa": null, "hse06_gap_between_levels_at_gamma_ev": 0.456, "failures": ["It gave no response to a field. As VASP had left it, its gap in r²SCAN is under 0.25 eV, which is too narrow for a finite field."], "structure_from_the_learned_potential": {"cubic_cell_side_angstrom": 14.263, "positions_angstrom": {"In": [[3.671, 12.558, 7.374], [12.727, 4.601, 4.332], [5.079, 6.552, 3.429], [12.305, 2.415, 0.563], [12.755, 6.426, 0.738], [5.34, 2.969, 2.389], [5.937, 4.586, 11.631], [13.276, 14.093, 10.571], [0.725, 12.355, 2.949], [6.232, 7.575, 8.762], [10.23, 12.468, 7.526], [4.719, 13.376, 11.401], [2.209, 1.291, 3.1]], "Sb": [[6.708, 9.702, 1.501], [8.716, 11.195, 4.411], [7.55, 3.401, 9.543], [11.31, 4.888, 11.357], [13.06, 3.074, 8.541], [1.523, 7.22, 8.968], [4.67, 10.459, 3.559], [8.73, 11.948, 1.599], [0.241, 2.705, 6.069], [9.446, 12.3, 11.684], [11.797, 11.23, 10.414], [10.231, 8.811, 9.951], [0.457, 10.802, 8.759], [0.418, 7.225, 4.193], [7.822, 9.69, 11.295], [7.035, 3.949, 6.6], [2.58, 4.577, 13.949], [10.535, 8.524, 3.453], [10.424, 0.684, 12.295], [14.15, 14.049, 6.201], [1.119, 13.951, 13.993], [3.015, 2.388, 7.075], [2.416, 1.98, 9.895], [6.524, 13.005, 13.553], [9.016, 8.205, 13.842], [8.174, 13.399, 9.331], [9.76, 1.555, 9.586], [8.303, 5.69, 1.095], [9.92, 3.972, 13.637], [0.902, 4.519, 9.751], [1.608, 10.464, 11.496], [10.664, 0.066, 1.34], [11.276, 5.025, 7.285], [11.525, 7.44, 12.597], [2.77, 9.824, 7.216], [4.003, 5.064, 6.655], [0.066, 4.693, 12.469], [7.934, 1.89, 13.084], [10.762, 10.036, 0.964], [13.264, 10.412, 12.759], [6.651, 10.427, 8.693], [11.515, 0.174, 4.128], [11.949, 8.27, 6.155], [9.352, 5.783, 9.343], [5.36, 0.572, 6.892], [3.139, 7.265, 12.932], [8.075, 6.65, 6.784], [1.359, 9.915, 4.76], [5.315, 1.268, 9.633], [13.152, 10.887, 5.919], [2.572, 8.486, 1.259], [9.601, 9.649, 7.247], [9.733, 2.698, 6.57], [8.633, 2.021, 1.642], [4.936, 13.365, 1.652]], "Se": [[3.3, 3.374, 4.0], [12.047, 0.071, 7.829], [6.871, 4.691, 3.779], [3.764, 3.137, 12.059], [6.106, 4.298, 0.14], [10.846, 6.106, 2.659], [4.962, 8.401, 5.176], [6.705, 0.731, 2.956], [2.472, 6.246, 2.659], [2.563, 13.432, 4.575], [13.381, 8.307, 8.687], [12.46, 11.652, 3.489], [5.412, 7.444, 0.974], [13.846, 4.228, 1.755], [13.846, 2.1, 12.656], [9.226, 13.739, 5.319], [8.011, 8.38, 3.842], [1.432, 5.942, 6.495], [14.086, 8.529, 1.705], [13.036, 12.825, 13.733], [4.434, 11.276, 9.808], [6.932, 7.048, 11.337], [2.019, 13.22, 11.578], [5.479, 10.599, 13.553], [1.369, 13.669, 8.365], [14.103, 0.663, 2.368], [3.669, 1.24, 0.858], [6.277, 11.892, 5.016], [10.561, 2.782, 4.078], [4.302, 5.819, 9.13], [0.808, 7.618, 11.771], [2.173, 11.777, 0.856]]}}, "structure_relaxed_by_dft": {"cubic_cell_side_angstrom": 14.49, "positions_angstrom": {"In": [[3.587, 12.597, 7.648], [13.162, 4.793, 4.388], [5.138, 6.673, 3.539], [12.506, 2.449, 0.715], [12.933, 6.702, 0.77], [5.464, 3.092, 2.43], [5.921, 4.938, 11.703], [13.573, 14.481, 10.606], [0.774, 12.706, 2.978], [6.311, 7.641, 8.889], [10.364, 12.685, 7.67], [4.651, 13.51, 11.483], [2.205, 1.448, 3.146]], "Sb": [[6.852, 9.779, 1.47], [8.847, 11.411, 4.428], [7.868, 3.511, 9.838], [11.432, 5.095, 11.715], [13.346, 2.939, 8.795], [1.54, 7.124, 8.946], [4.892, 10.584, 3.596], [8.715, 12.172, 1.65], [0.246, 2.524, 6.238], [9.707, 12.646, 12.133], [11.963, 11.62, 10.648], [10.456, 9.178, 10.048], [0.335, 10.711, 8.933], [0.47, 7.601, 4.051], [7.931, 10.013, 11.216], [7.252, 3.769, 6.974], [2.621, 4.691, 14.107], [10.655, 8.736, 3.39], [10.793, 0.843, 12.422], [14.418, 14.121, 6.343], [1.195, 14.184, 14.115], [2.908, 2.419, 7.426], [2.577, 2.084, 10.279], [6.323, 13.048, 13.723], [9.061, 8.282, 13.988], [8.429, 13.536, 9.659], [9.934, 1.498, 9.705], [8.422, 5.759, 1.25], [10.145, 4.134, 14.039], [0.895, 4.501, 10.036], [1.567, 10.481, 11.636], [10.79, 14.46, 1.36], [11.605, 4.887, 7.495], [11.669, 7.658, 12.87], [2.708, 9.866, 7.329], [4.051, 4.994, 6.741], [0.017, 4.673, 12.754], [8.305, 2.044, 13.394], [10.689, 10.252, 0.829], [13.468, 10.682, 12.951], [6.625, 10.512, 8.673], [11.737, 0.162, 4.136], [11.967, 8.46, 6.096], [9.648, 5.782, 9.41], [5.066, 0.503, 7.097], [3.141, 7.348, 13.006], [8.124, 6.502, 6.966], [1.447, 10.202, 4.821], [5.449, 1.191, 9.833], [13.39, 10.979, 5.868], [2.821, 8.608, 1.127], [9.764, 9.862, 7.328], [9.997, 2.652, 6.628], [8.776, 1.944, 1.759], [4.793, 13.586, 1.629]], "Se": [[3.368, 3.527, 3.981], [12.238, 0.055, 7.797], [6.904, 4.833, 3.917], [3.903, 3.184, 12.372], [6.331, 4.301, 0.168], [11.057, 6.313, 2.662], [5.058, 8.547, 5.275], [6.73, 0.76, 2.893], [2.496, 6.495, 2.706], [2.6, 13.805, 4.592], [13.622, 8.225, 8.692], [12.76, 11.817, 3.462], [5.375, 7.519, 1.033], [14.059, 4.469, 1.624], [14.087, 2.133, 13.01], [9.427, 13.928, 5.344], [8.176, 8.537, 3.896], [1.54, 5.928, 6.538], [14.348, 8.749, 1.725], [13.323, 13.071, 13.967], [4.45, 11.317, 9.981], [6.988, 7.448, 11.5], [1.947, 13.33, 11.739], [5.435, 10.628, 13.833], [1.233, 13.615, 8.543], [14.328, 0.774, 2.369], [3.669, 1.332, 0.911], [6.394, 12.112, 5.013], [11.013, 2.832, 4.179], [4.355, 5.847, 9.207], [0.786, 7.739, 11.937], [2.256, 12.075, 0.895]]}}, "structure_as_vasp_had_left_it": {"cubic_cell_side_angstrom": 14.489, "positions_angstrom": {"In": [[3.611, 12.615, 7.618], [13.135, 4.817, 4.403], [5.152, 6.653, 3.535], [12.508, 2.456, 0.731], [12.967, 6.694, 0.737], [5.466, 3.069, 2.409], [5.897, 4.938, 11.729], [13.561, 0.016, 10.644], [0.786, 12.677, 2.997], [6.302, 7.667, 8.896], [10.361, 12.654, 7.693], [4.657, 13.526, 11.496], [2.197, 1.45, 3.159]], "Sb": [[6.865, 9.761, 1.462], [8.856, 11.391, 4.433], [7.803, 3.509, 9.836], [11.435, 5.083, 11.695], [13.324, 2.943, 8.803], [1.527, 7.151, 8.898], [4.89, 10.565, 3.597], [8.735, 12.159, 1.648], [0.211, 2.537, 6.229], [9.719, 12.648, 12.143], [11.971, 11.611, 10.64], [10.451, 9.159, 10.073], [0.351, 10.785, 8.929], [0.474, 7.602, 4.019], [7.933, 10.014, 11.268], [7.199, 3.776, 6.947], [2.618, 4.71, 14.118], [10.677, 8.719, 3.413], [10.805, 0.862, 12.415], [14.378, 14.125, 6.337], [1.192, 14.211, 14.134], [2.89, 2.43, 7.403], [2.556, 2.099, 10.254], [6.338, 13.047, 13.738], [9.072, 8.269, 13.984], [8.415, 13.533, 9.671], [9.902, 1.515, 9.701], [8.446, 5.765, 1.261], [10.16, 4.131, 14.043], [0.89, 4.523, 10.014], [1.592, 10.526, 11.637], [10.789, 14.432, 1.351], [11.549, 4.873, 7.49], [11.678, 7.661, 12.838], [2.726, 9.866, 7.333], [4.039, 5.018, 6.729], [0.017, 4.699, 12.74], [8.303, 2.046, 13.403], [10.721, 10.219, 0.853], [13.482, 10.682, 12.953], [6.661, 10.549, 8.707], [11.748, 0.124, 4.133], [12.051, 8.417, 6.18], [9.604, 5.779, 9.419], [5.081, 0.539, 7.076], [3.164, 7.366, 12.986], [8.092, 6.511, 6.953], [1.456, 10.198, 4.822], [5.435, 1.212, 9.824], [13.397, 10.98, 5.89], [2.839, 8.63, 1.115], [9.781, 9.814, 7.333], [9.951, 2.619, 6.634], [8.79, 1.939, 1.781], [4.781, 13.562, 1.641]], "Se": [[3.369, 3.549, 3.974], [12.218, 0.072, 7.809], [6.926, 4.795, 3.911], [3.88, 3.181, 12.38], [6.354, 4.301, 0.144], [11.071, 6.301, 2.634], [5.065, 8.533, 5.287], [6.739, 0.74, 2.899], [2.509, 6.502, 2.681], [2.608, 13.803, 4.614], [13.57, 8.223, 8.689], [12.746, 11.786, 3.471], [5.394, 7.509, 1.017], [14.088, 4.462, 1.654], [14.108, 2.147, 13.017], [9.435, 13.899, 5.352], [8.18, 8.512, 3.86], [1.513, 5.937, 6.499], [14.379, 8.771, 1.686], [13.32, 13.084, 13.95], [4.454, 11.329, 9.975], [6.95, 7.451, 11.524], [1.942, 13.368, 11.744], [5.441, 10.623, 13.819], [1.217, 13.573, 8.541], [14.317, 0.744, 2.368], [3.67, 1.324, 0.913], [6.394, 12.095, 5.019], [11.02, 2.793, 4.196], [4.311, 5.881, 9.203], [0.805, 7.759, 11.909], [2.267, 12.077, 0.883]]}}, "notes_on_the_results": {"why_null": "Values of youngs_modulus_gpa, bulk_modulus_gpa and shear_modulus_gpa that aren't known to be sound are left out."}, "run_times": ["melt and quench on a learned NEP in LAMMPS, and an anneal on PET-MAD-S 1.6, 6 runs (100 atoms): 1,176 to 1,352 s each on 4 vCPUs (AMD EPYC).", "r²SCAN+rVV10 relaxation in our DFT code, 5 runs (100 atoms): 92 to 144 s each on 8 vCPUs (AMD EPYC).", "r²SCAN optical spectrum and HSE06 levels in our DFT code, 5 runs (100 atoms): 113 to 178 s each on 16 vCPUs (AMD EPYC)."]}